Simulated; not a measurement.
{"formula": "Ca3Ag2AuIn3", "space_group": "P-62m", "property": "Mössbauer parameters", "of": {"nucleus": "197Au"}, "method": {"name": "r²SCAN", "program": "dft", "known_error": "Those of linear gold(I) were 11 to 38% too small, and those of square-planar gold(III) up to 1.9 mm/s off, most of all where the measured one is near zero."}, "notes": ["Spin–orbit coupling is left out, which can move the gradients at and beside Au and In. In our tests it moved some heavy elements' by next to nothing, and Bi's in Bi₂Se₃ by over half.", "The line was fitted to shifts from −1.47 to +2.45 mm/s, so one outside that range may be further off."], "structure": {"cell": {"a": 7.822, "c": 4.115}, "sites": [["Ca", "3f", 0.4013, 0, 0], ["Ag", "2d", "1/3", "2/3", 0.5], ["Au", "1a", 0, 0, 0], ["In", "3g", 0.7432, 0, 0.5]], "relaxed_in": "r²SCAN", "starting_structure": "a calculated one from the Open Quantum Materials Database"}, "values": {"sites": {"Au": {"isomer_shift_mm_per_s": null, "quadrupole_splitting_mm_per_s": 0.21, "Vzz_1e21_V_per_m2": 2.0, "asymmetry": 0, "Vzz_axis": "along c"}}}, "ground_state": {"method": "r²SCAN", "program": "dft", "energy_above_hull_meV_per_atom": 27, "magnetic_order": "none"}, "notes_on_the_results": {"notes": ["The parameters are for atoms at rest. Velocities are for the γ ray of 77.3 keV. The splitting has the sign of eQVzz, for the ground level's tabulated quadrupole moment Q of +547 mb (Stone, IAEA, INDC(NDS)-0833, 2021).", "At Au the isomer shift comes out as +4.50 mm/s.", "At Au, a coarser mesh of k-points changes the quadrupole splitting by 0.02 mm/s.", "By Löwdin's projections in the DFT code, Au's d orbitals hold 9.61 electrons, and dxy + dx²−y² − (dxz + dyz)/2 − dz² is +0.04, with z along the axis of Vzz. These counts move charge from anions to cations, so they compare only between sites with like neighbours, and to about 0.03 electron. A positive imbalance makes Vzz more positive, but uneven p orbitals, which aren't counted, often outweigh it.", "The isomer shift is against a source in Pt, from the density at the nucleus by a straight line that is fitted to the measured shifts of 12 sites. It misses those by nearly a fifth of their range, so the shift isn't given as a value."]}, "run_times": {"this_property": ["r²SCAN single point with electric field gradients (9 atoms, 2,420 k-points): 1.8 min on 4 vCPUs (Intel Xeon).", "r²SCAN single point with electric field gradients on a coarser k-mesh as a check (9 atoms, 1,024 k-points): 73 s on 4 vCPUs (Intel Xeon).", "r²SCAN single point (9 atoms, 588 k-points): 43 s on 4 vCPUs (AMD EPYC).", "Together these used 15 vCPU-minutes."]}}